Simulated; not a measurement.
{"property": "core-level binding energies and their shifts (XPS)", "surface": "β-Si₃N₄(0001) with 6.0 NH₂ and 6.0 NH per nm²", "species": "NH (imidogen), after a reaction on the surface. It has become H3N2 (with NH2 from the slab, bonded to the surface's Si). Within the slab 1 Si–N bond opened.", "structure_from": "r²SCAN+rVV10 in our DFT code relaxed it, after a search with a learned potential. That search was for the whole adsorbate and met this product on the way, so other products may lie lower, and the barrier to it wasn't calculated. In that functional it lies at -2.50 eV from the clean slab and the free adsorbate.", "series": ["Core levels of the products of the adsorption of NHx on β-Si₃N₄(0001) with 6.0 NH₂ and 6.0 NH per nm², changing the number of H", "Core levels of the products of the adsorption of NH on the metals, nitrides and oxides that meet in selective deposition, changing the surface"], "slab": "The slab was cut from the bulk crystal, with five atomic planes. Its lowest layers are held at the bulk's places, and their cut bonds are capped with H. Its top was annealed with the learned potential PET-MAD-S 1.6, and r²SCAN+rVV10 then chose among several forms. Here its cell has 45 Si, 70 N and 46 H in all, on 1.50 nm², which makes 0.67 of the added species per nm². The crystal's own narrow channels run straight through the slab, to its held back.", "definition": "A binding energy is the energy that takes one electron out of that atom's core shell, with the other electrons relaxed and the nuclei held, as in the main line of an X-ray photoelectron spectrum (XPS). It counts from the clean face's vacuum level, with the substrate's own lines held where they are on the clean face, as spectra are aligned in practice. A measured spectrum counts from the sample's Fermi level, and so lies several eV lower, so it's the distances between the lines here, the substrate's included, that compare with one. A shift is this line less the other, so that a positive one is a higher binding energy. Its initial-state part is the change in the depth of the shell's Kohn–Sham level without a hole, and its final-state part is the rest, which is negative where the hole is better screened. Satellites, multiplets and vibrations are left out.", "method": "Plane-wave PAW DFT in VASP 6.6.1, in r²SCAN, HSE06 and PBEsol, all on that one structure, with a cutoff of 450 eV, real-space projectors, Gaussian smearing of 0.05 eV, the Γ point, and the Coulomb kernel cut off across the vacuum. The PAW files are Si_GW, N_GW and H. Each energy is the difference of two self-consistent total energies, with and without the hole (ΔSCF). The hole is spherical and has no spin, and the rest of the core is frozen. The runs have no spin. The electron leaves the slab. Our own classical correction turns the thin slab, with a hole in every cell, into a thick solid with one hole. It treats the hole as a charge in a layered dielectric (after Komsa and Pasquarello, Phys. Rev. Lett. 110, 095505, 2013), whose permittivity is the slab's own answer to a field in r²SCAN. With a hole the bands' fillings are held, with few or no empty bands, so VASP's warnings of too few bands and of their order are expected. The energy is minimised until a step gains under 3 meV, or for at most 16 steps (twice, if those still gain over 30), in PBEsol from the ground state's orbitals, and then in each other functional from the last one's. That aims at the state which grows out of the ground state, though where the hole pulls an empty level down, electrons can drift into it. Charges are Bader's, from critic2, and count the hole's own. They're only a rough guide to a shift, since a hole makes its atom's basin swell, and the border between two atoms of one element moves easily. So a species' gain of Bader electrons overstates what the hole draws from the slab, most of all where its atom is bonded to the surface. A bond here is a distance within about 0.4 Å of the sum of two covalent radii.", "scale": "The calculation gives only differences, so each functional is made to match one measured line of each element, which no shift depends on: N 1s at 405.52 eV in NH3 gas (as given by Jana and Herbert, 2023); Si 2p3/2 at 107.1 eV in SiH4 gas (our estimate from the 107.3 eV that Ozaki et al., 2016 give for Si 2p, which we take for the doublet's centre).", "known_errors": "Our lab check was on OH, water and small molecules on oxides, half of them on TiO₂. r²SCAN missed 14 measured shifts between two lines of one element in one sample by 0.30 eV on average, or 11% of their mean size (HSE06 by 0.31 eV and PBEsol by 0.29 eV), and by 1.1 at most, and had the right sign in 14 of the 14 of 0.2 eV or more. It missed 4 distances between lines of unlike elements by 0.34 eV on average, or 0.16% (HSE06 by 0.26 eV and PBEsol by 0.53 eV), and by 0.5 at most. That met our own marks. It had no case like this one, with such a species on this sort of substrate, so these values' errors may be larger. On the molecules by which we chose the PAW files, r²SCAN's shifts differed on average from those of all-electron PySCF, whose whole core relaxes, by 0.04 eV for N (1%; 8 molecules; 0.02 eV in the final-state part alone) and 0.18 eV for Si (7%; 6 molecules; 0.11 eV in the final-state part alone). In tests on a few insulators and semiconductors, a line moved by 0.03 eV on average and 0.16 at most with the holes twice as far apart, at the same coverage (21 holes, in PBEsol); by 0.03 eV on average and 0.10 at most with a thicker slab (9 holes, in PBEsol); by 0.01 eV on average and 0.08 at most with a finer k-mesh (15 holes, in PBEsol); by 0.03 eV on average and 0.13 at most with a cutoff of 600 eV and exact projectors (9 holes, in r²SCAN). Between our thin slabs of one compound, the distance of the substrate's own lines from each other varies by up to about 0.4 eV (0.7 in SrTiO₃). No shift of a surface species from a free molecule was checked against measurements, and such a one also has the error of the face's vacuum level. The lines are for this coverage, and include the field of the species in the other cells. In three PBEsol tests outside metals, a quarter of the coverage moved a line by 0.14 to 0.37 eV, or 14 to 27% of the species' change to the vacuum level. A line also depends on its structure: bonds 0.02 Å shorter moved one molecule's Hf 4f by 0.22 eV.", "substrate": {"about": "Its own lines are of a hole on one atom near the clean slab's middle, which is only 4 Å under its outermost atoms, moved by their initial-state shifts to the mean of that element's atoms there.", "binding_energy_eV": {"Si 2p3/2": {"r²SCAN": 104.67, "HSE06": 104.68, "PBEsol": 104.55}, "N 1s": {"r²SCAN": 400.42, "HSE06": 400.44, "PBEsol": 400.55}}, "standard_deviation_of_those_atoms'_levels_in_r²SCAN_eV": {"Si": 0.05, "N": 0.1}, "electronic_permittivity_in_the_slab's_middle_in_r²SCAN": 4.0, "change_of_the_vacuum_level_from_the_clean_face's_in_r²SCAN_eV": -0.02}, "lines": [{"line": "N 1s", "atom": "N1", "which_is": "N in NH, bonded to H, and to N and Si of the surface", "atoms_like_it_with_itself": 1, "bond_lengths_ang": {"H": [1.02], "surface N": [1.43], "surface Si": [1.74]}, "height_over_the_clean_face's_outermost_heavy_atom_ang": 0.1, "binding_energy_eV": {"r²SCAN": 402.71, "HSE06": 402.73, "PBEsol": 402.76}, "shifts": [{"from": "the substrate's own line", "eV": {"r²SCAN": 2.29, "HSE06": 2.3, "PBEsol": 2.2}, "initial-state_part_in_r²SCAN_eV": 1.48, "final-state_part_in_r²SCAN_eV": 0.81}, {"from": "free NH3's N bonded to 3 H", "eV": {"r²SCAN": -2.81, "HSE06": -2.79, "PBEsol": -2.76}, "initial-state_part_in_r²SCAN_eV": -0.24, "final-state_part_in_r²SCAN_eV": -2.57}], "in_r²SCAN": {"bader_charge_without_and_with_the_hole_e": [-1.18, -1.06], "species'_gain_of_bader_electrons_with_the_hole": 0.61, "correction_for_the_hole's_images_already_included_eV": 2.05}}, {"line": "Si 2p3/2", "atom": "Si2", "which_is": "surface Si bonded to 3 N, and to N of the species", "atoms_like_it_with_itself": 1, "bond_lengths_ang": {"N": [1.71, 1.72, 1.74], "species N": [1.74]}, "height_over_the_clean_face's_outermost_heavy_atom_ang": -1.4, "binding_energy_eV": {"r²SCAN": 104.72, "HSE06": 104.73, "PBEsol": 104.6}, "shifts": [{"from": "the substrate's own line", "eV": {"r²SCAN": 0.05, "HSE06": 0.05, "PBEsol": 0.05}, "initial-state_part_in_r²SCAN_eV": -0.15, "final-state_part_in_r²SCAN_eV": 0.2}], "in_r²SCAN": {"bader_charge_without_and_with_the_hole_e": [3.08, 3.07], "correction_for_the_hole's_images_already_included_eV": 1.93}}, {"line": "N 1s", "atom": "N3", "which_is": "surface N bonded to 2 H, and to N of the species", "atoms_like_it_with_itself": 1, "bond_lengths_ang": {"H": [1.01, 1.02], "species N": [1.43]}, "hydrogen_bonds": ["accepted from N, 1.98 Å from the H"], "height_over_the_clean_face's_outermost_heavy_atom_ang": 0.7, "binding_energy_eV": {"r²SCAN": 404.01, "HSE06": 404.04, "PBEsol": 403.98}, "shifts": [{"from": "the substrate's own line", "eV": {"r²SCAN": 3.59, "HSE06": 3.6, "PBEsol": 3.43}, "initial-state_part_in_r²SCAN_eV": 2.35, "final-state_part_in_r²SCAN_eV": 1.24}], "in_r²SCAN": {"bader_charge_without_and_with_the_hole_e": [-0.82, -0.94], "correction_for_the_hole's_images_already_included_eV": 2.13}}], "agreement_of_the_functionals": {"shifts_whose_sign_they_agree_on": 3, "shifts_whose_sign_they_disagree_on": 0, "other_shifts_within_0.1_eV_of_zero_in_one_or_more": 1, "their_mean_span": "0.08 eV, or 4% of the shifts' mean size"}, "clean_face's_top_atoms'_binding_energies_in_r²SCAN_eV": ["N bonded to 2 H and Si, 0.0 Å deep: 402.16", "Si bonded to 4 N, 1.4 Å deep: 104.83", "N bonded to H and 2 Si, 1.5 Å deep: 400.95", "N bonded to 3 Si, 1.2 Å deep: 400.59", "Si bonded to 4 N, 2.9 Å deep: 104.71", "N bonded to 3 Si, 2.9 Å deep: 400.64"], "structure": {"about": "In Å, with z along the outward normal. The atoms with lines are numbered, and the rest of the species and the slab's nearest atoms follow.", "cell_ang": [[13.158, 0.0, 0.0], [-6.579, 11.395, 0.0], [0.0, 0.0, 21.0]], "atoms": ["N1 0.00 0.00 0.00", "Si2 -0.63 -0.63 -1.49", "N3 -0.50 1.21 0.58", "H 1.02 -0.02 0.01", "H -0.49 1.10 1.59", "H 0.13 1.99 0.37", "N 0.05 -2.19 -1.58", "N -2.33 -0.83 -1.36", "N -0.12 0.16 -2.97", "H -1.73 1.92 -0.80", "H -0.36 -2.82 -0.90", "N 1.90 1.59 -1.59", "H 1.60 2.31 -0.94", "H 1.52 -2.63 0.06", "H 3.86 -0.43 0.03", "Si -0.61 -0.64 -4.42", "N -2.37 1.89 -1.60", "Si -2.98 -2.43 -1.50", "Si -3.39 0.52 -1.51", "Si 0.89 1.56 -2.97", "Si 0.55 -3.06 -2.97", "N 4.15 0.53 -0.10", "H -2.78 3.40 0.08", "Si 3.59 1.36 -1.51", "H 4.09 1.06 0.76", "N -2.33 -0.85 -4.40", "N 0.09 -2.23 -4.43", "N -2.41 -3.24 -0.10"]}, "run_times": ["the ground state of a slab in VASP, in PBEsol and then r²SCAN and then HSE06, with its answer to a field (161 atoms): 1,444 s on 16 vCPUs (AMD EPYC).", "a core hole of a slab in VASP, in PBEsol and then r²SCAN and then HSE06, 3 runs (161 atoms): 877 to 930 s each on 16 vCPUs (AMD EPYC)."]}